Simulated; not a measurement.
{"formula": "K2CrCl4", "space_group": "I4/mmm", "property": "band gap", "method": {"name": "HSE06, without phonons or spin–orbit coupling", "program": "dft", "known_error": "In our tests on 44 magnetic insulators of 3d metals, HSE06 missed the measured gap, mostly an edge of absorption, by 0.7 eV on average, and was usually too wide."}, "notes": ["The least direct gap is taken within one spin.", "HSE06 can hold up moments and open a false gap in a compound that is really a metal, as many with one d electron or a mixed valence are.", "Coordinates of k are in the reciprocal axes of the conventional cell.", "The remaining notes are on the crystal's structure and ground state.", "r²SCAN+U+rVV10 can choose the wrong magnetic order, or give one to a crystal that really has none."], "caution": "The crystal's structure or ground state is in some doubt; see the notes after the results.", "values": {"band_gap_eV": 0.63, "gap_type": "indirect", "valence_top_at": "zone-boundary point k = (0.5, 0.5, 0.5)", "conduction_bottom_at": "Γ", "least_direct_gap_eV": 1.85, "least_direct_gap_at": "zone-boundary point k = (0.5, 0.5, 0.5)", "sizes_of_the_largest_moments_within_atomic_spheres_μB": {"Cr": 3.48}}, "structure": {"cell": {"a": 4.962, "c": 15.163}, "sites": [["K", "4e", 0, 0, 0.3621], ["Cr", "2a", 0, 0, 0], ["Cl", "4c", 0, 0.5, 0], ["Cl", "4e", 0, 0, 0.1604]], "relaxed_in": "r²SCAN+U+rVV10 (U = 1 eV on Cr)", "starting_structure": "a calculated one from the Alexandria database"}, "ground_state": {"method": "r²SCAN+U+rVV10", "program": "dft", "energy_above_hull_meV_per_atom": 21, "band_gap_eV": 0.0, "magnetic_order": "ferromagnetic", "kind_of_order_is_decided_in_this_method": false}, "notes_on_the_results": {"notes": ["Both edges belong to the majority spin.", "The structure was relaxed as a metal's, since r²SCAN+U+rVV10 leaves it no gap.", "The remaining notes are on the crystal's structure and ground state.", "Another structure of this formula, one built by analogy with a form of Rb₂CrCl₄, in space group Cmce, lies 10 meV per atom below the crystal.", "The magnetic order is undecided, since the lowest states are too close to rank with confidence.", "The Cr ions lie on a symmetry axis and, by a rough count from the net moment, may have their d level partly filled, and no run started from a Jahn–Teller distortion that alternates from ion to ion. So r²SCAN+U+rVV10 could have missed a gap that needs such a distortion, or an order of the orbitals or charges.", "The crystal comes out as a metal with its U, which suits insulators: a U favours moments, and an order of charges or orbitals that would open a gap can be missed."]}, "run_times": {"this_property": ["HSE06 single point with band energies, 2 runs (7 atoms, 147 k-points, spin-polarised): 22 s (bands at 3 k-points) and 35 s (bands at 4 k-points) on 16 vCPUs.", "HSE06 single point with band energies (7 atoms, 147 k-points, bands at 4 k-points, spin-polarised): 26 s on 32 vCPUs (Intel Xeon).", "PBEsol+U single point, 2 runs (7 atoms, 16 k-points, spin-polarised): 6 to 8 s each on 4 vCPUs (Intel Xeon).", "PBEsol+U search for the lowest filling of the orbitals (7 atoms, 16 k-points, spin-polarised, light settings): 16 s on 4 vCPUs (Intel Xeon).", "Together these used 31 vCPU-minutes."]}}